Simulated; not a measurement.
{"formula": "YCoSn", "space_group": "P-62m", "property": "magnetic ground state among collinear orders", "method": {"name": "r²SCAN", "program": "dft", "known_error": "On metals of V to Ni other than oxides and halides in our tests, it told rightly whether a magnet has a net moment or is an antiferromagnet in 82 of 96, made strong magnets' net moments 14% too large on average, and gave moments to 13 of 22 that have no magnetic order. Its competing phases and elements may have used any of our builds. Put on one zero, their energies agreed within 0.13 meV per atom in nine of ten, but about one magnetic run in fifty ended in another state."}, "notes": ["The moments are spins alone, and a site's is that within a sphere whose radius is about 0.4 of its atom's shortest bond.", "A label such as Co2 counts that element's sites, in the structure's order.", "The values with spin–orbit coupling rest on a further run, with no atom moved and the spins started along c. All the others leave it out.", "r²SCAN puts the magnetic metals Cr, Fe and Co too low in energy beside many of their compounds, so one that has been made can seem unstable, most of all where that element is among its competing phases.", "Plain r²SCAN's moments in the antiferromagnetic metals that we tested were about right where the measured ones are large, but 1 to 2 μB too high where those are about 2 μB or less. Plain r²SCAN also gives moments, small or large, to many metals that have no magnetic order."], "caution": "Some of these results are doubtful; see the notes after them.", "structure": {"cell": {"a": 7.308, "c": 3.929}, "sites": [["Y", "3f", 0.4006, 0, 0], ["Co", "1a", 0, 0, 0], ["Co", "2d", "1/3", "2/3", 0.5], ["Sn", "3g", 0.7468, 0, 0.5]], "relaxed_in": "r²SCAN", "starting_structure": "a calculated one from the Open Quantum Materials Database"}, "values": {"magnetic_order": "antiferromagnetic", "kind_of_order_is_decided_in_this_method": true, "net_moment_μB_per_formula_unit": 0.0, "site_moments_μB": {"Y": [0.1, -0.1, 0.0], "Co2": [1.57, -1.57]}, "with_spin_orbit": {"sizes_of_spin_moments_μB": {"Co": {"from": 0.0, "to": 1.57}}}, "without_it_on_the_same_k_points": {"sizes_of_spin_moments_μB": {"Co": {"from": 0.0, "to": 1.57}}}, "list_of_orders_from_another_structure_or_filling": [{"order": "the ground state's order (spins opposed in none of the Co2–Co2 pairs at 3.81 Å and 1/3 at 4.26 Å)", "energy_meV_per_magnetic_atom": -28}, {"order": "spins opposed in none of the Co2–Co2 pairs at 3.81 Å and 2/3 at 4.26 Å", "energy_meV_per_magnetic_atom": -26}, {"order": "parallel spins on Co2 with Co1 opposed", "energy_meV_per_magnetic_atom": 0}, {"order": "spins opposed in none of the Co2–Co2 pairs at 3.81 Å and all at 4.26 Å", "energy_meV_per_magnetic_atom": 11.1}, {"order": "spins opposed in all of the Co2–Co2 pairs at 3.81 Å and 1/3 at 4.26 Å", "energy_meV_per_magnetic_atom": 72}]}, "ground_state": {"method": "r²SCAN", "program": "dft", "energy_above_hull_meV_per_atom": 133}, "notes_on_the_results": {"notes": ["By their coarse meshes of k-points, the list's energies can be several meV off.", "Another structure of this formula, one from the Materials Project in space group Pnma, lies 67 meV per atom below the crystal.", "Spins are parallel out to 3.93 Å, and opposed in 1/3 of the Co2–Co2 pairs at 4.22 Å and in 1/3 at 5.77 Å. The spins form (100) layers 2.1 to 4.2 Å apart, two up and two down.", "This is the lowest state found from nine collinear starts. The list's distances and energies, per magnetic atom, are from rougher runs with fewer k-points, on the structure to which parallel spins first relaxed. With the two compared states relaxed and with the full k-points, this state lies 7.0 meV per magnetic atom below the state whose large Co spins are parallel. The list leaves out further states, from +77 up. The atoms that count as magnetic here are 2/3 of the Co.", "Parallel spins gain 40 meV per magnetic atom by a distortion that changes the crystal's symmetry, to which an opposed order led, and the comparison allows for that.", "In its magnetic order, a distortion strains the crystal by up to 0.7% and shifts atoms by up to 0.04 Å, which is averaged out in the structure that is given.", "The list is from before parallel spins gained 40 meV per magnetic atom, so its differences hold much of that gain, and aren't couplings of the spins."]}}